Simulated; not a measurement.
{"formula": "Pd12In3Ge", "space_group": "P4/mmm", "property": "electric field gradients and quadrupole couplings", "method": {"name": "r²SCAN", "program": "dft", "known_error": "In our tests on 74 crystals, 83 quadrupole couplings of various elements lay typically 10% from the measured ones, and within 25% four times in five, though small ones can be far off."}, "notes": ["Spin–orbit coupling is left out, which can move the gradients at and beside In. In our tests it moved some heavy elements' by next to nothing, and Bi's in Bi₂Se₃ by over half."], "caution": "Some of these results are doubtful; see the notes after them.", "structure": {"cell": {"a": 3.98, "c": 15.852}, "sites": [["Pd", "1a", 0, 0, 0], ["Pd", "1b", 0, 0, 0.5], ["Pd", "2g", 0, 0, 0.2558], ["Pd", "4i", 0, 0.5, 0.1273], ["Pd", "4i", 0, 0.5, 0.3827], ["In", "1c", 0.5, 0.5, 0], ["In", "2h", 0.5, 0.5, 0.2535], ["Ge", "1d", 0.5, 0.5, 0.5]], "relaxed_in": "r²SCAN", "starting_structure": "a calculated one from the Alexandria database"}, "values": {"sites": null}, "ground_state": {"method": "r²SCAN", "program": "dft", "energy_above_hull_meV_per_atom": 47, "magnetic_order": "none"}, "notes_on_the_results": {"notes": ["The gradients are for atoms at rest. Vzz is the tensor's principal value of largest size, in 10²¹ V/m², and η its asymmetry. C_Q is the size of eQVzz/h, for ¹¹⁵In, which has spin 9/2 and Q = +772 mb (Stone, IAEA, INDC(NDS)-0833, 2021). A site's number counts its element's sites in the structure's order. None is given as a value, since a gradient at In didn't settle.", "The gradient at In1 didn't settle, since its Vzz of about +0.33 changes by 0.10 on a coarser mesh of k-points.", "At In2, Vzz = +0.51 along c and η = 0, so ¹¹⁵In has C_Q = 9.59 MHz and its highest NQR line at 1.60 MHz. A coarser mesh of k-points changes it by 18%.", "By Löwdin's projections, In2's p orbital along the axis of Vzz holds 0.67 electrons, and the two across it 0.67 each on average. These counts move charge from anions to cations, so they compare only between sites with like neighbours, and to about 0.03 electron. In our tests an imbalance of under 0.2 electron followed the gradient poorly.", "Vzz at other sites: Pd1 −5.03, Pd2 −5.62, Pd3 −5.21, Pd4 −4.17, Pd5 −6.71, Ge −0.81.", "At another element's site that isn't called unsure, a coarser mesh of k-points may change the gradient by up to a quarter, or by 0.04 × 10²¹ V/m² where it is small."]}, "run_times": {"this_property": ["r²SCAN single point with electric field gradients (16 atoms, 768 k-points): 16 s on 16 vCPUs (AMD EPYC).", "r²SCAN single point with electric field gradients (16 atoms, 392 k-points): 32 s on 4 vCPUs (AMD EPYC).", "r²SCAN single point (16 atoms, 864 k-points): 45 s on 16 vCPUs (Intel Xeon).", "Together these used 18 vCPU-minutes."]}}